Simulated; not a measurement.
{"material": "amorphous Fe₅₁Co₃₅Ta₁₄", "nominal_atomic_percent": {"Co": 35.0, "Fe": 51.0, "Ta": 14.0}, "how_its_cells_were_made": "The learned potential PET-OMat-S 1.0 cooled 4 melts of about 100 atoms (starting temperature 1700 to 1900 K) at 14 to 120 K/ps, with its pressure corrected to DFT's, to 45% of their starting temperature, and then to 300 K in a few ps. VASP, in r²SCAN at one k-point, with collinear spin from a ferromagnetic start, then relaxed each glass's atoms and volume at 0 K. So fast a quench leaves more disorder than a real glass has, and the composition may really crystallise or unmix.", "cell": "Number 3 of 4. One cell's values scatter about the glass's.", "atoms_in_the_cell": {"Co": 34, "Fe": 50, "Ta": 14}, "structure": {"method": "A learned potential's quench, relaxed in r²SCAN by VASP.", "cubic_cell_side_angstrom": 10.69, "positions_angstrom": {"Co": [[6.06, 5.94, 4.63], [2.45, 0.54, 9.72], [2.69, 3.25, 2.12], [6.37, 1.82, 4.88], [7.6, 0.93, 6.79], [8.9, 1.23, 9.42], [4.35, 9.21, 2.2], [1.57, 6.4, 0.51], [3.37, 4.97, 0.59], [9.86, 5.78, 0.94], [7.13, 9.33, 1.91], [3.01, 4.22, 6.75], [2.88, 8.35, 6.74], [4.16, 7.16, 0.25], [0.08, 10.64, 10.08], [7.29, 0.99, 0.57], [8.17, 9.01, 6.07], [4.43, 2.41, 3.4], [0.17, 8.84, 6.43], [7.79, 3.81, 0.75], [1.88, 9.81, 2.94], [9.34, 4.14, 2.65], [0.48, 3.03, 3.2], [5.78, 6.61, 8.85], [0.73, 0.94, 7.7], [9.87, 0.36, 5.86], [2.89, 7.25, 2.41], [3.62, 0.81, 1.59], [6.01, 8.99, 4.13], [8.22, 9.43, 10.11], [2.26, 1.46, 3.65], [3.57, 1.78, 5.73], [9.69, 2.2, 0.83], [4.05, 0.05, 4.12]], "Fe": [[5.98, 5.41, 0.31], [3.65, 6.33, 7.95], [9.33, 10.09, 8.04], [5.24, 7.64, 6.41], [7.5, 5.72, 2.28], [1.41, 9.44, 8.37], [2.19, 4.74, 9.23], [9.33, 2.38, 7.42], [6.92, 2.55, 9.56], [0.57, 7.91, 2.03], [8.68, 7.74, 1.55], [8.43, 5.1, 4.65], [9.38, 4.97, 7.22], [7.26, 3.72, 6.16], [10.54, 0.84, 3.64], [6.41, 8.03, 10.67], [4.65, 1.4, 9.66], [5.24, 10.15, 0.26], [7.78, 7.56, 4.05], [0.75, 4.01, 0.73], [2.57, 3.8, 4.45], [9.05, 2.56, 4.91], [3.42, 6.07, 5.23], [0.67, 3.75, 7.5], [3.76, 8.39, 4.42], [6.59, 0.17, 8.82], [4.91, 3.82, 5.13], [7.14, 4.58, 8.53], [3.48, 0.29, 7.57], [0.0, 5.67, 9.3], [0.55, 2.4, 9.57], [8.25, 1.92, 2.67], [0.27, 4.71, 5.0], [2.85, 2.73, 10.58], [7.99, 0.03, 4.32], [1.01, 2.23, 5.66], [5.34, 5.13, 6.96], [2.69, 2.45, 8.16], [9.92, 6.41, 3.28], [1.43, 5.38, 2.74], [4.58, 4.17, 9.25], [1.43, 7.46, 4.5], [8.22, 6.45, 9.74], [6.77, 3.66, 3.41], [9.23, 3.85, 9.54], [5.72, 7.33, 2.34], [9.75, 6.94, 5.59], [9.59, 7.59, 7.99], [7.03, 8.62, 8.17], [2.01, 7.36, 9.2]], "Ta": [[1.89, 10.3, 5.45], [1.2, 6.34, 7.0], [4.43, 5.15, 2.84], [5.47, 10.24, 6.22], [4.32, 8.92, 8.8], [10.43, 8.16, 10.28], [5.29, 2.94, 1.0], [5.39, 2.4, 7.39], [9.41, 10.37, 1.52], [10.03, 9.03, 4.02], [1.21, 1.21, 1.3], [5.95, 0.6, 2.68], [2.41, 9.18, 0.47], [7.5, 6.5, 6.77]]}}, "density": {"method": "The volume that VASP's r²SCAN gave after the learned potential's quench.", "known_error": "Against 31 measured amorphous metals it was 3% high on average, and its root-mean-square error in a change was 9%.", "g_per_cm3": 9.96}}